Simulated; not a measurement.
{"reaction": "Ir(acac)(cod) + NH3 → Ir(NH2)(cod) + Hacac", "what": "Exchange of acac in (acetylacetonato)(1,5-cyclooctadiene)iridium with NH3, in the gas", "ligands": {"acac": "acetylacetonato", "cod": "1,5-cyclooctadiene", "NH2": "amido"}, "about": "Each species is calculated as one uncharged molecule in vacuum, in its lowest form found, whatever its form in a real solid, liquid or vapour. Molecules are chosen to fill series, and some have never been made.", "series": ["Exchange of acac in M(acac)(cod) with NH3, in the gas", "Exchange of X in Ir(cod)X with NH3, in the gas"], "method": {"program": "The DFT code, in Gaussian basis sets, with all electrons and scalar relativity (X2C).", "structures": "Shapes, conformers and spins were searched with the learned potential OrbMol-v2. The lowest few of each spin were then relaxed in PBE0-D3(BJ), which also gave the harmonic vibrations. That used x2c-TZVPPall on C and H, and the energies' basis on other atoms.", "energies": "Single points on those structures, each with a search for lower electronic states, in x2c-TZVPPall (quadruple zeta from K on) with added diffuse functions, and with no counterpoise correction. Open shells are unrestricted, and so is a singlet where that lowers it. Each species has the spin that is lowest in ωB97M-V, which is the main method. ωB97M(2) is a double hybrid. Its second-order term can fail badly for a partly filled d shell, above all in the first row.", "CCSD(T)": "On restricted Hartree–Fock orbitals, in x2c-TZVPPall, plus MP2's change on going to x2c-QZVPPall with added diffuse functions. Hf to Hg instead have cc-pwCVTZ-PP and cc-pwCVQZ-PP, with core potentials. The valence is correlated, with any shells just under it, and the rest is frozen. It isn't extrapolated to a complete basis.", "thermal_terms": "An ideal gas at 1 bar, of rigid rotors with PBE0-D3(BJ)'s unscaled harmonic vibrations. The entropy of modes under about 100 cm⁻¹ is damped by Grimme's formula. Only one conformer counts, so entropies and free energies of floppy molecules are rough. All the methods share these terms, and the spin–orbit shift.", "charges_and_bond_orders": "Intrinsic charges and spin populations come from the DFT code's own form of intrinsic atomic orbitals, and bond orders are Wiberg–Mayer indices in similar orbitals.", "spin_orbit_coupling": "Its shift is that of self-consistent two-component PBE0, in a triple-zeta basis with spin–orbit core potentials on heavy atoms. A light degenerate radical has its first-order lowering instead, and a free F, Cl or Br atom has its hydride's shift plus that lowering (an atom's from the DFT code's built-in PBE atom)."}, "check_against_measurements": "This reaction counts as unchecked, as the check had too few cases like it. On 30 measured exchange enthalpies (nearly all the mean, per ligand, of replacing all of a centre's halides, methyls or hydrides with HF or water), ωB97M-V is off by a mean of 5 kJ/mol (11%), and passes the marks that were set beforehand.", "check_of_the_search": "Of 139 random reactions that were searched again, with 2.5 times the effort and other random starts, 0 of 263 species and 2 of 32 saddles came out over 4 kJ/mol lower. The largest fall in a barrier was 41 kJ/mol (13%). The reaction enthalpies moved by a mean of 0.1 kJ/mol (0.04%). That leaves out 1 whose repeat hadn't ended.", "doubts": ["Some of these results are doubtful; see the notes after them."], "products_less_reactants": {"enthalpy_at_298_K_kJ_per_mol": {"ωB97M-V": 183.4, "PBE0-D3(BJ)": 170.4, "r²SCAN-D4": 177.8, "ωB97M(2)": 192.1, "CCSD(T)": 184.1}, "agreement": "The 5 values agree on its sign. They span 22 kJ/mol, or 12% of ωB97M-V's.", "its_parts_kJ_per_mol": {"ωB97M-V electronic energy": 189.9, "spin–orbit shift": -1.8, "PBE0-D3(BJ) zero-point energy": -1.5, "heating to 298 K": -3.2}, "PBE0-D3(BJ)_entropy_at_298_K_J_per_mol_K": 65, "ωB97M-V_Gibbs_energy_at_1_bar_kJ_per_mol": {"298 K": 164, "500 K": 150, "700 K": 135}, "D3(BJ)_dispersion's_part_of_PBE0's_value_kJ_per_mol": 10.2}, "barrier": {"path": "One step, in the reactant's spin, in which one molecule of the co-reactant binds to the centre, and passes a hydrogen to the leaving ligand's donor atom. No other mechanism was searched, and one may be faster. Any complex of the two reactants isn't calculated here. Where a Lewis acid meets a base such as NH3 or H2O, the barrier from their complex can be higher by 100 kJ/mol or more.", "no_result": "In 32 tries the learned potential OrbMol-v2 found no saddle point that joins these reactants and products. That doesn't show that there is none."}, "species": [{"species": "Ir(acac)(cod)", "name": "(acetylacetonato)(1,5-cyclooctadiene)iridium", "formula": "C13H19IrO2", "spin": "singlet", "spins_tried": ["singlet", "triplet"], "starts_relaxed": {"by the learned potential": 54, "by DFT, until clearly higher": 2}, "in_PBE0-D3(BJ)": {"bonds_to_the_centre": [{"ligand": "acac", "count": 1, "binds": "by 2 of its 2 possible donor atoms", "distances_Å": {"Ir–O": [2.039, 2.039]}, "sum_of_those_bonds'_orders": 0.74, "ligand's_intrinsic_charge_e": -0.48}, {"ligand": "cod", "count": 1, "binds": "by 4 of its 4 possible donor atoms", "distances_Å": {"Ir–C": [2.08, 2.08, 2.092, 2.093]}, "sum_of_those_bonds'_orders": 2.37, "ligand's_intrinsic_charge_e": -0.25}], "angles_degrees": {"O–Ir–O": [91], "O–Ir–cod": [135]}, "centre's_charge_e": {"intrinsic": 0.73, "Bader": 0.78}, "dipole_moment_D": 1.96, "highest_filled_level_eV": -5.6, "orbital_gap_eV": 4.29, "zero_point_energy_kJ_per_mol": 780.5, "entropy_at_298_K_J_per_mol_K": 527, "strongest_harmonic_infrared_bands_[cm⁻¹,km/mol]": [[1445, 123], [1581, 378], [1634, 573], [3020, 101], [3065, 106]], "atoms_Å": "Ir 0.000 0.000 0.000; C -3.052 0.036 3.045; C -2.430 0.123 1.685; O -1.172 -0.050 1.668; C -3.242 0.379 0.579; C -2.821 0.489 -0.748; C -3.833 0.770 -1.816; O -1.629 0.373 -1.168; H -2.601 0.791 3.693; H -4.130 0.179 3.020; H -2.824 -0.938 3.481; H -4.298 0.504 0.767; H -4.841 0.869 -1.419; H -3.556 1.688 -2.338; H -3.810 -0.037 -2.551; C 2.865 0.934 0.388; C 2.373 1.552 -0.924; C 1.197 0.804 -1.499; C 1.129 -0.600 -1.656; C 2.273 -1.532 -1.305; C 2.135 -2.077 0.119; C 1.426 -1.109 1.032; C 1.731 0.268 1.145; H 3.658 0.207 0.200; H 3.311 1.709 1.013; H 3.188 1.619 -1.655; H 2.046 2.578 -0.735; H 0.569 1.396 -2.163; H 0.450 -0.967 -2.421; H 2.294 -2.362 -2.014; H 3.224 -1.010 -1.429; H 3.114 -2.354 0.530; H 1.543 -2.995 0.095; H 0.946 -1.571 1.893; H 1.454 0.747 2.081"}}, {"species": "NH3", "name": "ammonia", "formula": "H3N", "smiles": "N", "spin": "singlet"}, {"species": "Ir(NH2)(cod)", "name": "amido(1,5-cyclooctadiene)iridium", "formula": "C8H14IrN", "spin": "singlet", "spins_tried": ["singlet", "triplet"], "starts_relaxed": {"by the learned potential": 54, "by DFT, until clearly higher": 3}, "in_PBE0-D3(BJ)": {"bonds_to_the_centre": [{"ligand": "NH2", "count": 1, "distances_Å": {"Ir–N": 1.942}, "bond_order": 0.75, "relaxed_force_constant_N_per_m": 322, "ligand's_intrinsic_charge_e": -0.43}, {"ligand": "cod", "count": 1, "binds": "by 4 of its 4 possible donor atoms", "distances_Å": {"Ir–C": [2.025, 2.054, 2.112, 2.118]}, "sum_of_those_bonds'_orders": 2.54, "ligand's_intrinsic_charge_e": -0.28}], "angles_degrees": {"N–Ir–cod": [147]}, "centre's_charge_e": {"intrinsic": 0.71, "Bader": 0.63}, "dipole_moment_D": 0.82, "highest_filled_level_eV": -5.69, "orbital_gap_eV": 4.22, "zero_point_energy_kJ_per_mol": 546.7, "entropy_at_298_K_J_per_mol_K": 417, "strongest_harmonic_infrared_bands_[cm⁻¹,km/mol]": [[637, 81], [3020, 89], [3063, 76], [3099, 68], [3126, 65]], "atoms_Å": "Ir 0.000 0.000 0.000; N -0.711 -1.669 0.693; H -0.230 -2.559 0.716; H -1.339 -1.631 1.488; C 2.231 -0.423 -1.859; C 1.655 0.913 -2.353; C 0.356 1.273 -1.654; C 0.330 2.035 -0.462; C 1.542 2.634 0.211; C 2.596 1.566 0.489; C 1.939 0.205 0.648; C 1.834 -0.738 -0.440; H 3.324 -0.436 -1.959; H 1.857 -1.233 -2.489; H 1.485 0.855 -3.429; H 2.380 1.718 -2.207; H -0.519 1.322 -2.298; H -0.600 2.573 -0.269; H 1.212 3.066 1.159; H 1.960 3.462 -0.375; H 3.333 1.523 -0.316; H 3.154 1.811 1.394; H 2.043 -0.231 1.640; H 1.917 -1.795 -0.184"}}, {"species": "Hacac", "name": "acetylacetone (enol)", "formula": "C5H8O2", "smiles": "CC(=O)/C=C(/C)O", "spin": "singlet"}], "notes_on_the_results": {"doubts": ["By the learned potential, Ir(NH2)(cod) has a rearranged form, with 1 C–H bond broken, that is about 12 kJ/mol lower. The values are for the intact form."]}, "run_times": ["search over shapes, conformers and spins, with the learned potential OrbMol-v2, 4 runs (4 to 35 atoms): 11 to 649 s each on 4 vCPUs (AMD EPYC).", "PBE0-D3(BJ) relaxations and vibrations, in the DFT code, 2 runs (24 to 35 atoms): 476 to 521 s each on 16 vCPUs (AMD EPYC).", "single points in four functionals, with PBE0's charges and bond orders, in the DFT code, 2 runs (24 to 35 atoms): 278 to 448 s each on 16 vCPUs (AMD EPYC).", "PBE0-D3(BJ) relaxations and vibrations, in the DFT code, 2 runs (4 to 15 atoms): 7 to 47 s each on 4 vCPUs (AMD EPYC).", "single points in four functionals, with PBE0's charges and bond orders, in the DFT code, 2 runs (4 to 15 atoms): 15 to 66 s each on 4 vCPUs (AMD EPYC).", "PBE0 single points without and with spin–orbit coupling, in the DFT code (35 atoms): 32 s on 16 vCPUs (AMD EPYC).", "CCSD(T) in a triple-zeta basis, and MP2 in a quadruple-zeta one, in the DFT code, 2 runs (24 to 35 atoms): 38 to 134 s each on one H200.", "PBE0 single points without and with spin–orbit coupling, in the DFT code, 2 runs (4 to 15 atoms): 3 to 7 s each on 4 vCPUs (AMD EPYC).", "CCSD(T) in a triple-zeta basis, and MP2 in a quadruple-zeta one, in the DFT code (4 atoms): 3 s on 4 vCPUs (AMD EPYC).", "PBE0 single points without and with spin–orbit coupling, in the DFT code (24 atoms): 25 s on 8 vCPUs (AMD EPYC).", "CCSD(T) in a triple-zeta basis, and MP2 in a quadruple-zeta one, in the DFT code (15 atoms): 54 s on 16 vCPUs (AMD EPYC).", "search for the saddle point, with the learned potential OrbMol-v2 (39 atoms): 2,599 s on 4 vCPUs (AMD EPYC)."]}